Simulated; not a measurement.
{"formula": "Sr3AcMn2O8", "space_group": "Amm2", "property": "Bader charges", "method": {"name": "r²SCAN+U (U = 1.7 eV on Mn), with Bader's analysis of the density", "program": "our DFT code", "known_error": "In our tests on over 100 crystals, our DFT code's and VASP's mean charges of an element differed by 0.01 e in the median, and by about 0.3 e at most, in perchlorates, where our DFT code's match a calculation with all the electrons."}, "notes": ["Sites are numbered by element in the order of the structure's list, and are given only where an element's atoms differ by 0.05 e or more.", "A Bader charge is not an oxidation state: in a salt it's usually smaller, and in an alloy it also counts how the atoms share the space.", "Our own script averages the atoms' charges, and gives any maximum of the density on a bond between two like atoms of a non-metal or metalloid to those atoms.", "Electrons between the atoms, as in an electride, count as an atom's unless the density has a maximum there.", "The values leave out spin–orbit coupling.", "The remaining notes are on the crystal's structure and ground state.", "r²SCAN+U can choose the wrong magnetic order, or give one to a crystal that really has none."], "caution": "The crystal's structure or ground state is in some doubt; see the notes after the results.", "structure": {"cell": {"a": 5.505, "b": 5.51, "c": 12.492}, "sites": [["Sr", "2a", 0, 0, 0], ["Sr", "2a", 0, 0, 0.281], ["Sr", "2b", 0.5, 0, 0.497], ["Mn", "2a", 0, 0, 0.6355], ["Mn", "2b", 0.5, 0, 0.1371], ["Ac", "2b", 0.5, 0, 0.7817], ["O", "2a", 0, 0, 0.4813], ["O", "2a", 0, 0, 0.7977], ["O", "2b", 0.5, 0, 0.2971], ["O", "2b", 0.5, 0, 0.9798], ["O", "8f", 0.2524, 0.2488, 0.6398]], "relaxed_in": "r²SCAN+U (U = 1.7 eV on Mn)", "starting_structure": "a guess, made by putting other elements into another crystal's structure, and relaxing or resizing it with learned potentials"}, "values": {"mean_charges_e": {"Sr": 1.59, "Mn": 1.88, "Ac": 2.23, "O": -1.34}, "charges_of_unlike_sites_e": {"O1": -1.36, "O2": -1.4, "O3": -1.39, "O4": -1.38, "O5": -1.31}, "mean_basin_volumes_Å3": {"Sr": 16.2, "Mn": 7.0, "Ac": 20.8, "O": 13.3}}, "ground_state": {"method": "r²SCAN+U", "program": "our DFT code", "energy_above_hull_meV_per_atom": 0, "magnetic_order": "ferromagnetic", "kind_of_order_is_decided_in_this_method": false}, "notes_on_the_results": {"notes": ["The remaining notes are on the crystal's structure and ground state.", "The magnetic order is undecided, since the lowest states are too close to rank with confidence.", "The crystal comes out as a metal with its U, which suits insulators: a U favours moments, and an order of charges or orbitals that would open a gap can be missed."]}, "run_times": {"this_property": ["Our DFT code, r²SCAN+U single point with Bader charges (14 atoms, 504 k-points, spin-polarised): 1.8 min on 16 vCPUs (Intel Xeon)."]}}